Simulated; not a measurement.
{"formula": "InGa3As4", "space_group": "P-43m", "property": "point defect", "of": {"defect": "Si on Ga's site"}, "method": {"name": "HSE06 supercell at one k-point, with the atoms held where r²SCAN+rVV10 left them after a search in PBEsol, and corrected for its size", "program": "VASP 6.6.1, with our DFT code for the band gap and the permittivities, and pydefect 0.10.1 for the correction", "known_error": "Twenty donors' levels were 0.13 eV from measured ones on average, but the eight deeper than 0.1 eV were 0.3 off and the worst 1.2."}, "notes": ["Charges from +1 to −3 were calculated, in a supercell of 48 atoms whose images lie 10.0 Å apart. There, at one mean-value k-point, away from Γ, VASP relaxed 14 defect structures with PBEsol, and then, with r²SCAN+rVV10, the best at each charge that the defect held. A relaxation stops, often at its first step in the second functional, once it is predicted to gain under 4 meV more in the first or 8 meV in the second, and that gain is counted. One that runs out of steps may have up to 50 meV left. The size correction (after Kumagai and Oba) uses a static permittivity of 14.3.", "A DX centre isn't ruled out, since the search has missed that deep state of charge −1 in other such donors. Only the nearest neighbours are listed, so longer bonds may be left out.", "A shallow level's depth isn't the hybrid's own, since the model takes its mass and permittivity from the study in r²SCAN."], "caution": "The crystal's structure or ground state is in some doubt; see the notes after the results.", "values": {"host_band_gap_eV": 1.0, "stable_charges": [1, 0], "further_charges_may_be_stable": true, "transition_levels": [{"charges": "+1/0", "above_valence_band_eV": 1.0, "below_conduction_band_eV": 0.0, "kind": "shallow donor"}]}, "structure": {"cell": {"a": 5.757}, "sites": [["In", "1a", 0, 0, 0], ["Ga", "3c", 0, 0.5, 0.5], ["As", "4e", 0.2596, 0.2596, 0.2596]], "relaxed_in": "r²SCAN+rVV10", "starting_structure": "an ordered model of a disordered alloy, made by putting other elements into a structure from the Materials Project or the Crystallography Open Database and relaxing it with the learned potential PET-OMat"}, "ground_state": {"method": "r²SCAN+rVV10", "program": "our DFT code", "energy_above_hull_meV_per_atom": 20, "magnetic_order": "none"}, "notes_on_the_results": {"notes": ["VASP then ran HSE06 on two of the defect's structures and on the perfect cell, with the atoms held. Those are the states that were stable in r²SCAN or might become so, and the hybrid hasn't tested any other charge. The valence-band top is the perfect cell's highest level, moved by r²SCAN's step from its k-point to the true top, and the gap of 1.0 eV is HSE06's by our DFT code.", "As the Fermi level rises through the gap, the defect's charge goes from +1 to 0. (+1/0) is shallow: no deeper state of its electron was found, and a hydrogen-like model with a calculated band mass of 0.068 free-electron masses binds it by under 0.01 eV. No negative state was found to be stable in the gap.", "Counting from the valence-band top, the study from r²SCAN+rVV10's energies, in the same gap, has (+1/0) shallow, under 0.01 eV from the conduction-band bottom by a hydrogen-like model.", "At a charge of +1, it has 4 As at 2.40 Å, where Ga had 4 As at 2.46 Å.", "The remaining notes are on the crystal's structure and ground state.", "At its size, the gap in r²SCAN+rVV10 is typically 20 to 40% too narrow, by our tests, and can be under half the real one."]}, "run_times": {"this_property": ["Our DFT code, r²SCAN single point, 2 runs (8 atoms): 5 s (54 k-points) and 7 s (256 k-points) on 4 vCPUs (AMD EPYC).", "Our DFT code, r²SCAN single point with band energies, 3 runs (8 atoms): from 5 s (128 k-points, bands at 2 k-points) to 11 s (128 k-points, bands at 48 k-points) on 4 vCPUs (AMD EPYC), summing to 21 s.", "Our DFT code, HSE06 single point with band energies (8 atoms, 5×5×5 k-mesh, bands at 1 k-point): 36 s on 16 vCPUs (AMD EPYC).", "Our DFT code, r²SCAN DFPT Γ-point phonons, permittivity and Born charges with their ground state (8 atoms, 256 k-points, 256-point k-mesh for the density and further k-points of its own for the field's response): 33 s on 16 vCPUs (AMD EPYC).", "pydefect, finite-size charge corrections, 15 runs: 2 to 3 s each on 4 vCPUs (AMD EPYC), summing to 37 s.", "Its runs, timed or not, include those on the perfect crystal, and the semilocal search for the defect's structures."]}}